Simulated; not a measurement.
{"formula": "Ba2As6O11", "space_group": "P1", "property": "surface energy and band edges", "of": {"face": "(1 0 0)", "terminations": ["half a plane of O, with O at 0.88 Å beneath it as cut", "half a plane of O, with O at 0.66 Å beneath it as cut"]}, "method": {"name": "r²SCAN on a slab", "program": "dft"}, "notes": ["The cut leaves half of one plane on each side, and a face that ends in a whole plane can have very different values.", "The cut breaks 9.8 Ba–O (2.81 to 3.00 Å) and 3.3 As–O (1.89 to 1.90 Å) bonds per nm², for the two new faces together.", "The slab's two sides differ, so its energy and stress are their means, and any pair of numbers is in the order of the terminations.", "The slab is bare and stoichiometric. A learned potential (PET-OMat) chose its cut and starting positions, from which r²SCAN relaxed it, with its middle held.", "The remaining notes are on the crystal's structure and ground state.", "The gap in r²SCAN is typically 20 to 30% too narrow, by our tests."], "caution": "Some of these results are doubtful; see the notes after them.", "structure": {"cell": {"a": 5.278, "b": 7.129, "c": 9.105, "alpha": 71.04, "beta": 86.42, "gamma": 82.83}, "sites": [["Ba", "1a", 0, 0, 0], ["Ba", "1a", 0.4692, 0.6168, 0.8624], ["As", "1a", 0.0404, 0.897, 0.5439], ["As", "1a", 0.4887, 0.7026, 0.3467], ["As", "1a", 0.499, 0.1804, 0.2658], ["As", "1a", 0.507, 0.166, 0.7059], ["As", "1a", 0.969, 0.4379, 0.1805], ["As", "1a", 0.9818, 0.4286, 0.6164], ["O", "1a", 0.1142, 0.9579, 0.7], ["O", "1a", 0.2365, 0.71, 0.2395], ["O", "1a", 0.2379, 0.2655, 0.1332], ["O", "1a", 0.2361, 0.3325, 0.7545], ["O", "1a", 0.3532, 0.7672, 0.5164], ["O", "1a", 0.5249, 0.9853, 0.881], ["O", "1a", 0.597, 0.9484, 0.2354], ["O", "1a", 0.7231, 0.3052, 0.1222], ["O", "1a", 0.7378, 0.3207, 0.753], ["O", "1a", 0.9052, 0.6612, 0.6535], ["O", "1a", 0.964, 0.62, 0.0066]], "relaxed_in": "r²SCAN", "starting_structure": "a calculated one from the Alexandria database", "slab": {"atoms": 57, "thickness_A": 15.7, "surface_cell": {"a": 7.13, "b": 9.1, "gamma": 71.0}}}, "values": {"mean_surface_energy_J_per_m2": null, "ionisation_energy_eV": null, "electron_affinity_eV": null}, "ground_state": {"method": "r²SCAN", "program": "dft", "energy_above_hull_meV_per_atom": 0, "magnetic_order": "none"}, "notes_on_the_results": {"notes": ["More than 3.5 Å below the face, neighbouring atoms move 0.5 Å against each other as the slab relaxes, so it may no longer be a piece of this crystal. So its figures are unreliable, and none is given as a value."], "on_the_method": {"known_error": "None applies, since it gives no value."}}, "run_times": {"this_property": ["The learned potential PET-OMat, first guess at the structure, which DFT may not use (19 atoms): 15 s on 4 vCPUs (AMD EPYC).", "The learned potential PET-OMat, screening and relaxations of candidate slabs, 5 runs (at most 128 atoms): from 2.8 min (1 face) to 17 min (15 faces) on 16 vCPUs, summing to 36 min.", "r²SCAN single point, 15 runs: from 14 s (38 atoms, 18 k-points) to 12 min (114 atoms, 48 k-points, cell with vacuum) on 16 vCPUs, summing to 41 min.", "r²SCAN single point, 4 runs (19 atoms): from 24 s to 40 s (both of those: 48 k-points) on 4 vCPUs, summing to 1.9 min.", "r²SCAN relaxation in a fixed cell, 3 runs (6 k-points, cell with vacuum): from 43 s (57 atoms, 9 steps) to 5.1 min (114 atoms, 13 steps) on 16 vCPUs (AMD EPYC), summing to 7.4 min.", "r²SCAN single point with band energies (114 atoms, 6 k-points, bands at 17 k-points, cell with vacuum): 3.8 min on 16 vCPUs (AMD EPYC).", "r²SCAN single point with band energies, 2 runs (19 atoms, bands at 1 k-point): 18 s (18 k-points) and 20 s (24 k-points) on 4 vCPUs (AMD EPYC).", "HSE06 single point with band energies (19 atoms, 18 k-points, bands at 3 k-points): 28 s on 16 vCPUs (AMD EPYC).", "Together these used 24 vCPU-hours.", "These runs were for 6 cuts of its faces together."]}}